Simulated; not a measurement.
{"formula": "BaAlBO4", "space_group": "Cm", "property": "infrared spectrum", "method": {"name": "r²SCAN, from the harmonic vibrations at Γ and the Born charges", "program": "dft", "known_error": "In our tests of r²SCAN on 200 measured infrared and Raman lines of 41 crystals, half of the frequencies were within 1.6% and nine in ten within 7%, soft ones worst, but no intensity was compared with a measurement."}, "notes": ["By symmetry, the optical modes are 11A′ + 7A″, seen in both Raman and infrared spectra.", "Only a few kinds of bond are examined in naming a mode's motion, so it may also stretch others.", "The lines are at their harmonic, transverse frequencies. Stability away from Γ wasn't calculated. Intensities are areas, averaged over directions and for a mole of the formula as it's written. A relative one has the largest as 100. Brackets give the direction of the field that is absorbed. Only the main shares of the kinetic energy are given.", "The remaining notes are on the crystal's structure and ground state.", "The gap in r²SCAN is typically 20 to 30% too narrow, by our tests."], "caution": "Some of these results are doubtful; see the notes after them.", "values": {"infrared_active_lines": 18, "strongest_line_cm-1": 911, "its_intensity_km_per_mol": 1305, "total_intensity_km_per_mol": 5610, "highest_polar_longitudinal_frequency_cm-1": 1058, "lines": [{"frequency_cm-1": 58, "symmetry": "A″ (∥ b)", "relative_intensity": 3, "raman_active": true, "kinetic_energy": "O 84%", "motion": "turns BO₄ groups"}, {"frequency_cm-1": 97, "symmetry": "A″ (∥ b)", "relative_intensity": 0, "raman_active": true, "kinetic_energy": "O 100%", "motion": "turns BO₄ groups"}, {"frequency_cm-1": 133, "symmetry": "A′ (⊥ b)", "relative_intensity": 9, "raman_active": true, "kinetic_energy": "Ba 42%, O 40%"}, {"frequency_cm-1": 154, "symmetry": "A′ (⊥ b)", "relative_intensity": 10, "raman_active": true, "kinetic_energy": "O 42%, Ba 41%"}, {"frequency_cm-1": 180, "symmetry": "A″ (∥ b)", "relative_intensity": 8, "raman_active": true, "kinetic_energy": "O 53%, Ba 30%"}, {"frequency_cm-1": 273, "symmetry": "A′ (⊥ b)", "relative_intensity": 0, "raman_active": true, "kinetic_energy": "O 93%", "motion": "turns BO₄ groups"}, {"frequency_cm-1": 422, "symmetry": "A″ (∥ b)", "relative_intensity": 2, "raman_active": true, "kinetic_energy": "O 98%", "motion": "bends BO₄ groups"}, {"frequency_cm-1": 439, "symmetry": "A′ (⊥ b)", "relative_intensity": 10, "raman_active": true, "kinetic_energy": "O 89%", "motion": "bends BO₄ groups"}, {"frequency_cm-1": 478, "symmetry": "A″ (∥ b)", "relative_intensity": 30, "raman_active": true, "kinetic_energy": "O 53%, Al 46%"}, {"frequency_cm-1": 491, "symmetry": "A′ (⊥ b)", "relative_intensity": 29, "raman_active": true, "kinetic_energy": "O 51%, Al 48%"}, {"frequency_cm-1": 508, "symmetry": "A′ (⊥ b)", "relative_intensity": 25, "raman_active": true, "kinetic_energy": "O 60%, Al 39%"}, {"frequency_cm-1": 788, "symmetry": "A″ (∥ b)", "relative_intensity": 3, "raman_active": true, "kinetic_energy": "O 47%, B 27%, Al 26%", "motion": "bends BO₄ groups"}, {"frequency_cm-1": 794, "symmetry": "A′ (⊥ b)", "relative_intensity": 3, "raman_active": true, "kinetic_energy": "O 47%, B 28%, Al 25%", "motion": "bends BO₄ groups"}, {"frequency_cm-1": 800, "symmetry": "A′ (⊥ b)", "relative_intensity": 2, "raman_active": true, "kinetic_energy": "O 46%, B 30%, Al 24%", "motion": "bends BO₄ groups"}, {"frequency_cm-1": 910, "symmetry": "A′ (⊥ b)", "relative_intensity": 96, "raman_active": true, "kinetic_energy": "B 59%, O 40%", "motion": "stretches B–O antisymmetrically"}, {"frequency_cm-1": 911, "symmetry": "A″ (∥ b)", "relative_intensity": 100, "raman_active": true, "kinetic_energy": "B 63%, O 36%", "motion": "stretches B–O antisymmetrically"}, {"frequency_cm-1": 916, "symmetry": "A′ (⊥ b)", "relative_intensity": 98, "raman_active": true, "kinetic_energy": "B 59%, O 40%", "motion": "stretches B–O antisymmetrically"}, {"frequency_cm-1": 993, "symmetry": "A′ (⊥ b)", "relative_intensity": 1, "raman_active": true, "kinetic_energy": "O 100%", "motion": "stretches B–O symmetrically"}]}, "structure": {"cell": {"a": 8.806, "b": 5.204, "c": 5.036, "beta": 124.73}, "sites": [["Ba", "2a", 0, 0, 0], ["Al", "2a", 0.4825, 0, 0.4853], ["B", "2a", 0.7306, 0, 0.2335], ["O", "2a", 0.5665, 0, 0.2445], ["O", "2a", 0.6664, 0, 0.8917], ["O", "4b", 0.3439, 0.2695, 0.3984]], "relaxed_in": "r²SCAN", "starting_structure": "a calculated one, made by putting other elements into a structure from the Materials Project or the Crystallography Open Database and relaxing it with the learned potential PET-OMat"}, "ground_state": {"method": "r²SCAN", "program": "dft", "energy_above_hull_meV_per_atom": 26, "magnetic_order": "none"}, "notes_on_the_results": {"notes": ["The second strongest line, at 916 cm⁻¹, is 98% as strong as the strongest, so a small error could make them change places.", "The Born charges, as means over directions and each element's atoms, are 2.63 for Ba, 2.67 for Al, 2.47 for B and −1.94 for O. A line's dipole needn't follow from the mean Born charges, since their principal values run from −2.82 to −1.29 for O.", "In this method a strain lowers the structure's energy, so it is mechanically unstable, and these values are for it undistorted."]}, "run_times": {"this_property": ["r²SCAN DFPT Γ-point phonons, permittivity and Born charges with their ground state (7 atoms, 105 k-points, further k-points of its own for the field's response): 9 s on 16 vCPUs (AMD EPYC)."]}}